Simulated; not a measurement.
{"formula": "TiFe2Pt9", "space_group": "P4/mmm", "property": "altermagnetism and spin splitting", "method": {"name": "r²SCAN", "program": "dft", "known_error": "Its classing of a given order agreed with a second analysis for all 137 antiferromagnets in our tests, so it is as sure as the calculated order and structure."}, "notes": ["The values leave out spin–orbit coupling.", "The remaining notes are on the crystal's structure and ground state.", "r²SCAN can give a metal moments that are too large, or that the real one lacks, and can choose the wrong order."], "structure": {"cell": {"a": 3.894, "c": 11.695}, "sites": [["Ti", "1a", 0, 0, 0], ["Fe", "2g", 0, 0, 0.3375], ["Pt", "1c", 0.5, 0.5, 0], ["Pt", "2e", 0, 0.5, 0.5], ["Pt", "2h", 0.5, 0.5, 0.3332], ["Pt", "4i", 0, 0.5, 0.1661]], "relaxed_in": "r²SCAN", "starting_structure": "a calculated one from the Alexandria database"}, "values": {"is_altermagnet": false, "largest_spin_moment_within_a_sphere_μB": 3.61}, "ground_state": {"method": "r²SCAN", "program": "dft", "energy_above_hull_meV_per_atom": 0, "magnetic_order": "antiferromagnetic"}, "notes_on_the_results": {"notes": ["In the calculated order, spins are opposed in all of the Fe–Fe pairs at 3.80 Å and in half at 3.89 Å. The real crystal's pattern can be another.", "It isn't an altermagnet, since a translation takes one spin's atoms to the other's, which makes the two spins' bands the same at every k-point. None of the orders that were searched is one."]}}